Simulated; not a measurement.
{"step": "cyclo[C(CCH3)CCHCHCH]* → cyclo[C(CCH3)CCCHCH]* + H*", "face": "NiSi(111)", "about": "Part of a network of reactions for the thermal atomic layer deposition of NiSi on itself. The slab was cut from the crystal at rev-vdW-DF2's lattice (a = 5.156, b = 3.364, c = 5.600 Å), and is 8.2 Å thick, with its lowest 57% of atoms held and Ni and Si outermost. In rev-vdW-DF2 it had the lowest surface energy, by only 1 to 3%, of 39 endings of 9 low-index faces that aren't polar, each in its smallest cell, at chemical potentials midway between those of the film's equilibria with its two neighbouring solids. In rev-vdW-DF2's tests of this slab with Cl, CO and an adatom, a finer k-mesh than the energies' moved an energy of adsorption by up to 0.01 eV (0.8%), a wider cell (where the site was the same) by 0.009 eV (0.7%), and more held layers by 0.03 eV (2.3%), where the percentages are of those energies' mean size.", "method": "Plane-wave PAW DFT in our DFT code. rev-vdW-DF2 made the structures and vibrations, from starts that learned potentials proposed, and r²SCAN+rVV10, optB88-vdW and RPBE are single points on those structures. optB88-vdW is close kin to rev-vdW-DF2, so their agreement shows little, and RPBE has no dispersion, so it binds large fragments too weakly. A star marks what is adsorbed. Each fragment is alone in its cell on a clean face, where a film that grows is crowded and rough. Energies are electronic, with no zero-point energy unless they say so. The slab is Ni42Si48, with its lowest 51 atoms held, in a cell of 1.16 nm² by 25 Å, with a dipole correction. Its k-mesh is 2×2 shifted for structures and 3×3 shifted for energies, which are extrapolated from a Gaussian smearing of 0.2 eV. Each energy had a search for lower electronic states. rev-vdW-DF2's also tested for a magnet, and the other methods have spin only where it found one. Wavenumbers are with the slab held still, so by the reduced mass the stretch of a bond to one of its atoms is too low, by up to about half where that atom is much the lighter. Reactants and products are each at their lowest found, and apart, from runs that aren't among those timed here. Atoms count as bonded within 1.22 times the sum of their covalent radii plus 0.1 Å, and hollows of different stacking aren't told apart.", "search": "The learned potential PET-MAD began 18 scans and 40 guesses with the bonds half made, and refined the lowest, which it also tried at 24 other places. Another learned potential climbed from 32 copies of the lowest tops. DFT tried 2 of the lowest paths, and a lower one may exist. Moves between sites and conformers are taken to be faster than the step. One calculator jumped between all these structures, which is the likely cause of any warning on its trajectory's energy.", "known_errors": ["Against 15 barriers of small molecules on Ru, Rh, Ir and NiAl, derived from measurements (three are those of functionals that match molecular beams, one of them RPBE), the mean absolute error was 0.41 eV (46% of the mean size) in rev-vdW-DF2, 0.50 (55%) in r²SCAN+rVV10, 0.35 (39%) in optB88-vdW and 0.16 (18%) in RPBE. On average rev-vdW-DF2 put the 7 from the gas 0.56 eV (77%) too low, the 5 splittings on the surface 0.29 eV (31%) too low and the 3 recombinations 0.28 eV (22%) too high. In rev-vdW-DF2, 29 differences between them of over 0.2 eV (0.87 on average) were 58% off, and 86% had the right sign. So rev-vdW-DF2 missed our pass mark (0.2 eV and 25%, with differences under 50% off and 85% right in sign). RPBE met it. Trends between faces are barely tested. No measured case had a halogen, a precursor or a large ligand, or was on Mo or a silicide.", "A random 162 steps were searched again on PET-MAD alone, about three times as hard and from another seed. In rev-vdW-DF2 its top was over 0.1 eV lower (about 14% of a typical barrier) in 24, and that much higher in 11. Only 10 of the lower ones were converged saddles that lead to the products, and those were at most 0.5 eV lower.", "As a test of the program alone, VASP made r²SCAN+rVV10 single points on the same structures for 1099 steps of smaller fragments without spin. Its barriers differed from our DFT code's by a mean 0.004 eV (0.6% of their mean size), and by at most 0.03."], "outcome": "The top is a saddle that was converged on DFT's forces, with a negative curvature along its mode. DFT relaxations from its two sides gave the structures before and after it. Those could stop at 0.05 eV/Å, so either may be a shelf and no true minimum.", "top_above_the_reactants_eV": {"rev-vdW-DF2": 0.77, "r²SCAN+rVV10": 0.72, "optB88-vdW": 0.79, "RPBE": 0.88, "range": "0.16 eV, 20% of their mean size (0.07 eV without RPBE)"}, "reaction_energy_eV": {"rev-vdW-DF2": -0.55, "r²SCAN+rVV10": -0.72, "optB88-vdW": -0.5, "RPBE": -0.36, "range": "0.36 eV, 68% of their mean size (0.22 eV without RPBE)", "signs": "agree"}, "rates": {"about": "By transition-state theory, at kT/h over the highest in free energy of the top and the two sides, with no tunnelling, diffusion or count of equivalent paths. Where two fragments meet, a constant is per site, and is to be multiplied by both coverages. The adsorbate's atoms vibrate harmonically on a rigid slab, with imaginary modes and those under 50 cm⁻¹ raised to that, which understates the entropy of what is loosely bound.", "°C": [200, 300, 400], "forward": {"rev-vdW-DF2_zero_point_change_to_the_top_eV": -0.17, "rev-vdW-DF2_prefactor_over_the_top_at_300_°C_per_s": "6.0e+12", "log10_rate_constant_per_s": {"rev-vdW-DF2": [6.3, 7.5, 8.3], "r²SCAN+rVV10": [6.9, 7.9, 8.7], "optB88-vdW": [6.2, 7.4, 8.2], "RPBE": [5.1, 6.5, 7.5], "range": [1.8, 1.4, 1.2], "range_without_RPBE": [0.7, 0.5, 0.5]}}, "backward": {"rev-vdW-DF2_zero_point_change_to_the_top_eV": -0.07, "rev-vdW-DF2_prefactor_over_the_top_at_300_°C_per_s": "2.1e+13", "log10_rate_constant_per_s": {"rev-vdW-DF2": [-0.1, 2.3, 3.9], "r²SCAN+rVV10": [-1.3, 1.3, 3.1], "optB88-vdW": [0.3, 2.6, 4.2], "RPBE": [0.8, 3.0, 4.6], "range": [2.1, 1.7, 1.5], "range_without_RPBE": [1.6, 1.3, 1.1]}}}, "in_rev-vdW-DF2": {"apart": {"cyclo[C(CCH3)CCHCHCH]*": "C to 1 Ni and 1 Si; C to 2 Si", "cyclo[C(CCH3)CCCHCH]*": "C to 1 Ni and 1 Si (×2); C to 1 Ni; C to 2 Si", "H*": "H to 1 Si"}, "along_the_path": {"before": {"eV_against_the_top_on_the_structures_mesh": -0.75, "parting_C8–H9_Å": 1.11, "bonded": "C to 1 Si (×2); C to 1 Ni; C to 1 Ni and 1 Si"}, "top": {"eV_against_the_top_on_the_structures_mesh": 0.0, "parting_C8–H9_Å": 1.66, "bonded": "C to 1 Si (×2); C to 1 Ni and 1 Si; H to 1 Si"}, "after": {"eV_against_the_top_on_the_structures_mesh": -0.46, "parting_C8–H9_Å": 2.92, "bonded": "C to 1 Si; C to 1 Ni and 1 Si (×2); H to 1 Si"}}, "at_the_top": {"bonds_to_the_slab_Å": {"C5–Si(s)": [1.9], "C7–Si(s)": [1.88], "C7–Ni(s)": [2.03], "C8–Si(s)": [1.92], "H9–Si(s)": [1.63]}, "own_bonds_Å": {"C1–C5": 1.49, "C5–C6": 1.39, "C6–C7": 1.49, "C7–C8": 1.46, "C8–C10": 1.46, "C6–C12": 1.45, "C10–C12": 1.37}, "bader_charge_e": -2.39, "bader_charges_e": {"C1": 0.03, "C5": -0.65, "C6": -0.03, "C7": -0.82, "C8": -0.63, "C10": -0.02, "C12": -0.03}, "work_function_eV": {"clean": 4.92, "with_it": 4.26}, "d_band_centre_of_the_bonded_atoms_when_clean_eV": -2.02, "largest_move_of_a_slab_atom_Å": 0.27, "wavenumbers_cm-1": "890i 58 119 140 158 226 264 298 327 376 419 518 632 634 714 757 763 835 894 909 978 1029 1041 1076 1102 1162 1191 1316 1343 1367 1404 1415 1452 1481 2897 2949 3003 3103 3124", "structure_Å": "C1 0.00 0.00 2.84; H2 -0.99 -0.45 2.61; H3 0.28 -0.29 3.86; H4 -0.15 1.09 2.81; C5 1.00 -0.41 1.81; C6 2.04 -1.30 2.04; C7 2.90 -1.77 0.92; C8 3.41 -3.08 1.31; H9 5.07 -3.13 1.26; C10 3.04 -3.26 2.71; H11 3.30 -4.15 3.29; C12 2.28 -2.21 3.15; H13 1.82 -2.12 4.13; Si(s) 0.88 -0.01 -0.03; Si(s) 3.42 -0.60 -0.46; Ni(s) 1.41 -2.33 -0.34; Si(s) 3.03 -4.31 -0.11; Si(s) 6.10 -3.23 0.01"}}, "run_times": ["a search for a fragment's poses with the learned potential PET-MAD (103 atoms): 1,149 s on 16 vCPUs (AMD EPYC).", "a search for a step's saddles with the learned potential PET-MAD (103 atoms): 1,805 s on 16 vCPUs (AMD EPYC).", "rev-vdW-DF2 search for a saddle and its ends in our DFT code, with the learned potential PET-MAD choosing the steps (103 atoms): 1,070 s on 16 vCPUs (AMD EPYC).", "rev-vdW-DF2 relaxation of a slab in our DFT code (90 atoms): 40 s on 16 vCPUs (AMD EPYC).", "rev-vdW-DF2 single point on a slab in our DFT code, with a search for lower electronic states, 3 runs (90 to 103 atoms): 27 to 513 s each on 16 vCPUs (AMD EPYC).", "r²SCAN+rVV10 single point on a slab in our DFT code, with a search for lower electronic states, 2 runs (90 to 103 atoms): 126 to 267 s each on 16 vCPUs (AMD EPYC).", "optB88-vdW single point on a slab in our DFT code, with a search for lower electronic states, 2 runs (90 to 103 atoms): 44 to 73 s each on 16 vCPUs (AMD EPYC).", "RPBE single point on a slab in our DFT code, with a search for lower electronic states, 2 runs (90 to 103 atoms): 29 to 63 s each on 16 vCPUs (AMD EPYC).", "searches for saddles and their ends with a learned potential, and not DFT (103 atoms): 26 s on one shared H100.", "rev-vdW-DF2 force constants of an adsorbate by finite differences in our DFT code, 3 runs (103 atoms): 562 to 850 s each on 16 vCPUs (AMD EPYC)."]}